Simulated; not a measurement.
{"material": "P6₃/mmc Lu(0001) on I4₁/amd MoB(001)", "family": "joints between two conductors", "design": {"substrate": "MoB", "film": "Lu", "fit": 1}, "method": "One abrupt interface between two stoichiometric slabs in vacuum, at 0 K, with the film strained to the substrate. Indices are on the axes of each space group's standard setting. Each crystal was relaxed beforehand in r²SCAN+rVV10 in VASP. The learned potential PET-MAD ranked its faces and endings, and with D3 chose the arrangement, and but for magnetic metals and some other magnets set the film's thinning and inner displacements and each slab's far face, which DFT holds as they are. r²SCAN+rVV10 in our DFT code (PAW, 480 eV, dipole correction) relaxed up to 6 Å on each side of the interface, and the same atoms of each slab alone, for up to three pairs of endings. The values are those of the pair with the highest work of separation less the cost of its two cuts, which is the potential's less what the bare slabs gain in DFT.", "check_against_measurements": {"summary": "The works were compared with published values for 30 pairs. The 6 pairs of solid elements, whose values rest on estimated surface energies, were 0.27 J/m² off (root mean square), but the 24 of a metal on a carbide, nitride or boride, mostly measured as liquid drops and then raised by 28% (the median by which the solid metals' calculated surface energies exceed their liquids' measured surface tensions), were 1.3 J/m² too high on average, and their differences hardly beat predicting none (1.15 against 1.26 J/m²). The work functions of 41 faces, nearly all of elements, were 0.31 eV off, and 0.11 eV too low on average. Works between other compounds, and the distance, are unchecked. About a fifth of the library was added after this comparison: most of its magnets, ordered alloys and semimetals, every crystal of over 24 atoms, and those with Pr, Nd or a noble gas.", "properties": {"work of separation": {"bar": "missed, with an error in a change of 1.18 J/m², against a bar of 0.45 and 1.44 for predicting no change", "least_change_taken_as_resolved": "1.45 J/m²"}, "contact potential": {"bar": "missed, with an error in a change of 0.41 eV, against a bar of 0.30 and 0.82 for predicting no change", "least_change_taken_as_resolved": "0.45 eV"}}}, "known_limit": "Where our DFT code holds a lanthanide's 4f shell in the core, it uses pslibrary's PAW files with an added f projector. That projector was set by agreement with VASP, so a repeat in VASP isn't wholly independent.", "warnings": ["The 4f electrons of Lu are held in the core, as for a trivalent atom, by pslibrary's PAW files with an added f projector that was set by agreement with VASP.", "Nothing tests how far the two crystals would react in time, or whether this interface could be grown. Other faces, endings or oxygen contents can give very different values."], "substrate": {"formula": "MoB", "space_group": "I4_1/amd", "lattice_lengths_A": [3.115, 3.115, 16.951], "face": "(001)", "cells_in_the_ending": 1, "outer_planes_before_relaxing": "B, Mo at 0.7 Å, Mo at 2.5 Å", "on_the_relaxed_bare_face": "each element's outermost atom lies at a depth of 0.0 Å for B and 0.4 Å for Mo", "bare_work_function_eV": 4.65}, "film": {"formula": "Lu", "space_group": "P6_3/mmc", "lattice_lengths_A": [3.5, 3.5, 5.46], "face": "(0001)", "cells_in_the_ending": 1, "outer_planes_before_relaxing": "Lu, Lu at 2.7 Å", "note": "The lattice lengths are the unstrained crystal's, and the bare levels the strained film's.", "bare_work_function_eV": 3.42}, "fit": "7 cells of Lu(0001) on 8 of MoB(001), with [1-100] along [010], in 77.6 Å² and 131 atoms; the film is strained by +2.8% and +1.7% in the plane and −1.1% along its normal", "values": {"work_of_separation_J_per_m2": 3.99, "shortest_distance_across_A": 2.38, "contact_potential_eV": -1.23}, "standard_errors": {}, "definitions": {"work_of_separation_J_per_m2": "The energy to part the interface into two relaxed slabs, with the film still strained.", "shortest_distance_across_A": "The shortest distance between an atom of the substrate and one of the film.", "contact_potential_eV": "The film's work function less the substrate's, on the bare faces that join."}, "search": ["the learned potential PET-MAD, with D3's dispersion, relaxed 32 placings, and has a work of separation of 3.82 J/m² for this one", "MoB ends, before relaxing and in one cell of its face, in B, Mo at 0.7 Å, Mo at 2.5 Å", "Lu ends, before relaxing and in one cell of its face, in Lu, Lu at 2.7 Å"], "other_endings": [], "bonding": "shortest distance across 2.38 Å (Lu–B, the film's atom first); contacts within 1.17 times their covalent radii and 0.7 Å of both atoms' shortest: Lu–B 12.9 per nm² at 2.38–3.11 Å, Lu–Mo 10.3 per nm² at 3.01–3.11 Å", "structure": {"cell_A": [[-6.23, 0.0, 0.0], [-3.115, -12.46, 0.0], [0.0, 0.0, 38.4]], "symbols": "B Mo Mo B B Mo Mo B B Mo Mo B B Mo Mo B B Mo Mo B B Mo Mo B B Mo Mo B B Mo Mo B B Mo Mo B B Mo Mo B B Mo Mo B B Mo Mo B B Mo Mo B B Mo Mo B B Mo Mo B B Mo Mo B B Mo Mo B B Mo Mo B B Mo Mo B B Mo Mo B B Mo Mo B B Mo Mo B B Mo Mo B B Mo Mo B Lu Lu Lu Lu Lu Lu Lu Lu Lu Lu Lu Lu Lu Lu Lu Lu Lu Lu Lu Lu Lu Lu Lu Lu Lu Lu Lu Lu Lu Lu Lu Lu Lu Lu Lu", "substrate_atoms": 96, "positions_from_the_learned_potential_A": [[-4.67, -9.34, 7.19], [-3.12, -7.79, 7.52], [-4.67, -9.35, 9.42], [-3.12, -7.79, 10.05], [-4.67, -7.79, 11.12], [-3.12, -6.23, 11.82], [-4.67, -7.79, 13.59], [-3.11, -6.23, 14.31], [-6.24, -7.79, 15.36], [-4.67, -6.23, 16.0], [-6.22, -7.78, 17.97], [-4.68, -6.24, 18.18], [-4.67, -6.23, 7.19], [-3.12, -4.67, 7.52], [-4.67, -6.23, 9.42], [-3.12, -4.67, 10.05], [-4.67, -4.67, 11.12], [-3.12, -3.11, 11.82], [-4.67, -4.67, 13.59], [-3.12, -3.12, 14.3], [-6.23, -4.68, 15.35], [-4.67, -3.1, 16.01], [-6.22, -4.67, 17.95], [-4.68, -3.14, 18.24], [-4.67, -3.11, 7.19], [-3.12, -1.56, 7.52], [-4.67, -3.12, 9.42], [-3.12, -1.56, 10.05], [-4.67, -1.56, 11.12], [-6.23, -12.46, 11.82], [-4.67, -1.55, 13.6], [-6.24, -12.46, 14.31], [-6.23, -1.56, 15.35], [-7.79, -12.46, 16.07], [-6.24, -1.57, 17.95], [-4.68, -0.04, 18.4], [-7.79, -9.34, 7.19], [-6.23, -7.79, 7.52], [-7.79, -9.35, 9.42], [-6.23, -7.79, 10.05], [-7.79, -7.79, 11.12], [-6.23, -6.23, 11.82], [-7.79, -7.79, 13.61], [-6.24, -6.23, 14.31], [-3.11, -7.79, 15.36], [-7.79, -6.24, 16.07], [-3.13, -7.79, 17.96], [-1.56, -6.21, 18.4], [-1.56, -6.23, 7.19], [-6.23, -4.67, 7.52], [-1.56, -6.23, 9.42], [-6.23, -4.67, 10.05], [-1.56, -4.67, 11.12], [-6.23, -3.11, 11.82], [-1.56, -4.68, 13.6], [-6.23, -3.12, 14.3], [-3.11, -4.68, 15.35], [-1.56, -3.13, 16.01], [-3.13, -4.68, 17.95], [-1.56, -3.1, 18.24], [-1.56, -3.11, 7.19], [-6.23, -1.56, 7.52], [-1.56, -3.12, 9.42], [-6.23, -1.56, 10.05], [-1.56, -1.56, 11.12], [-3.12, -12.46, 11.82], [-1.56, -1.56, 13.59], [-9.34, -12.46, 14.31], [-3.12, -1.56, 15.35], [-1.56, -0.01, 16.0], [-3.11, -1.57, 17.95], [-4.68, -12.46, 18.18], [-4.67, -12.46, 7.19], [-3.12, -10.9, 7.52], [-1.56, -0.0, 9.42], [-3.12, -10.9, 10.05], [-4.67, -10.9, 11.12], [-3.12, -9.34, 11.82], [-4.67, -10.9, 13.6], [-3.1, -9.35, 14.32], [-6.24, -10.9, 15.36], [-4.68, -9.35, 15.99], [-6.22, -10.92, 17.96], [-4.67, -9.35, 18.17], [-7.79, -12.46, 7.19], [-6.23, -10.9, 7.52], [-4.67, -0.0, 9.42], [-6.23, -10.9, 10.05], [-7.79, -10.9, 11.12], [-6.23, -9.34, 11.82], [-7.79, -10.9, 13.61], [-6.25, -9.35, 14.32], [-3.11, -10.9, 15.36], [-7.79, -9.35, 16.09], [-3.13, -10.91, 17.96], [-7.79, -9.35, 18.48], [-4.83, -5.77, 31.21], [-5.87, -3.98, 28.62], [-4.82, -5.76, 25.94], [-5.89, -4.01, 23.29], [-4.72, -5.85, 20.56], [-7.94, -7.55, 31.21], [-2.76, -5.76, 28.62], [-7.93, -7.54, 25.94], [-2.79, -5.74, 23.3], [-7.83, -7.55, 20.59], [-7.94, -11.11, 31.21], [-2.76, -9.32, 28.62], [-7.93, -11.1, 25.94], [-2.79, -9.33, 23.31], [-7.83, -11.12, 20.59], [-4.83, -9.33, 31.21], [-5.87, -7.54, 28.62], [-4.82, -9.32, 25.94], [-5.88, -7.56, 23.3], [-4.74, -9.34, 20.56], [-4.83, -2.21, 31.21], [-5.87, -0.42, 28.62], [-4.82, -2.2, 25.94], [-5.91, -0.45, 23.31], [-4.7, -2.25, 20.56], [-1.71, -0.43, 31.21], [-5.87, -11.1, 28.62], [-1.7, -0.42, 25.94], [-5.88, -11.1, 23.3], [-1.6, -0.38, 20.56], [-1.71, -3.99, 31.21], [-2.76, -2.2, 28.62], [-1.7, -3.98, 25.94], [-2.78, -2.18, 23.29], [-1.59, -3.97, 20.56]], "relaxed_positions_A": [[-4.67, -9.34, 7.19], [-3.12, -7.79, 7.52], [-4.67, -9.35, 9.42], [-3.12, -7.79, 10.05], [-4.67, -7.79, 11.12], [-3.12, -6.23, 11.82], [-4.67, -7.79, 13.59], [-3.11, -6.23, 14.32], [-6.24, -7.79, 15.37], [-4.68, -6.22, 16.0], [-6.22, -7.78, 17.98], [-4.67, -6.25, 18.16], [-4.67, -6.23, 7.19], [-3.12, -4.67, 7.52], [-4.67, -6.23, 9.42], [-3.12, -4.67, 10.05], [-4.67, -4.67, 11.12], [-3.12, -3.11, 11.82], [-4.67, -4.67, 13.59], [-3.12, -3.11, 14.31], [-6.23, -4.67, 15.37], [-4.67, -3.1, 16.02], [-6.22, -4.66, 17.98], [-4.67, -3.14, 18.24], [-4.67, -3.11, 7.19], [-3.12, -1.56, 7.52], [-4.67, -3.12, 9.42], [-3.12, -1.56, 10.05], [-4.67, -1.56, 11.12], [-6.23, -12.46, 11.82], [-4.67, -1.55, 13.59], [-6.24, -12.46, 14.31], [-6.23, -1.56, 15.37], [-7.79, -12.45, 16.06], [-6.24, -1.55, 17.97], [-4.67, -0.03, 18.39], [-7.79, -9.34, 7.19], [-6.23, -7.79, 7.52], [-7.79, -9.35, 9.42], [-6.23, -7.79, 10.05], [-7.79, -7.79, 11.12], [-6.23, -6.23, 11.82], [-7.79, -7.79, 13.6], [-6.24, -6.23, 14.31], [-3.11, -7.79, 15.38], [-7.79, -6.23, 16.05], [-3.13, -7.79, 17.96], [-1.56, -6.2, 18.38], [-1.56, -6.23, 7.19], [-6.23, -4.67, 7.52], [-1.56, -6.23, 9.42], [-6.23, -4.67, 10.05], [-1.56, -4.67, 11.12], [-6.23, -3.11, 11.82], [-1.56, -4.67, 13.59], [-6.23, -3.11, 14.31], [-3.11, -4.67, 15.37], [-1.56, -3.13, 16.01], [-3.12, -4.67, 17.97], [-1.55, -3.09, 18.23], [-1.56, -3.11, 7.19], [-6.23, -1.56, 7.52], [-1.56, -3.12, 9.42], [-6.23, -1.56, 10.05], [-1.56, -1.56, 11.12], [-3.12, -12.46, 11.82], [-1.56, -1.56, 13.59], [-9.34, -12.46, 14.32], [-3.12, -1.56, 15.37], [-1.56, -0.01, 16.0], [-3.11, -1.56, 17.98], [-4.67, -12.44, 18.15], [-4.67, -12.46, 7.19], [-3.12, -10.9, 7.52], [-1.56, -0.0, 9.42], [-3.12, -10.9, 10.05], [-4.67, -10.9, 11.12], [-3.12, -9.34, 11.82], [-4.67, -10.9, 13.59], [-3.1, -9.34, 14.33], [-6.24, -10.9, 15.37], [-4.68, -9.34, 15.99], [-6.22, -10.91, 17.98], [-4.67, -9.34, 18.14], [-7.79, -12.46, 7.19], [-6.23, -10.9, 7.52], [-4.67, -0.0, 9.42], [-6.23, -10.9, 10.05], [-7.79, -10.9, 11.12], [-6.23, -9.34, 11.82], [-7.79, -10.9, 13.6], [-6.24, -9.34, 14.32], [-3.11, -10.9, 15.38], [-7.78, -9.34, 16.08], [-3.13, -10.9, 17.96], [-7.79, -9.34, 18.5], [-4.86, -5.78, 31.36], [-5.91, -4.0, 28.77], [-4.85, -5.77, 26.09], [-5.91, -4.0, 23.39], [-4.75, -5.84, 20.51], [-7.97, -7.56, 31.36], [-2.79, -5.78, 28.77], [-7.97, -7.55, 26.09], [-2.79, -5.75, 23.41], [-7.86, -7.49, 20.56], [-7.97, -11.12, 31.36], [-2.79, -9.34, 28.77], [-7.97, -11.11, 26.09], [-2.79, -9.33, 23.42], [-7.86, -11.16, 20.56], [-4.86, -9.34, 31.36], [-5.91, -7.56, 28.77], [-4.85, -9.33, 26.09], [-5.9, -7.55, 23.38], [-4.79, -9.33, 20.51], [-4.86, -2.22, 31.36], [-5.91, -0.44, 28.77], [-4.85, -2.21, 26.09], [-5.91, -0.45, 23.41], [-4.73, -2.3, 20.53], [-1.74, -0.44, 31.36], [-5.91, -11.12, 28.77], [-1.74, -0.43, 26.09], [-5.9, -11.1, 23.38], [-1.64, -0.35, 20.51], [-1.74, -4.0, 31.36], [-2.79, -2.22, 28.77], [-1.74, -3.99, 26.09], [-2.79, -2.19, 23.38], [-1.62, -3.9, 20.52]], "largest_force_eV_per_A": 0.031}, "run_times": ["structure search with the learned potential PET-MAD and D3 (131 atoms): 148 s on 16 vCPUs (Intel Xeon).", "r²SCAN+rVV10 relaxation of a slab in our DFT code, 2 runs (35 to 131 atoms): 121 to 1,338 s each on 16 vCPUs (AMD EPYC, Intel Xeon).", "r²SCAN+rVV10 single point of a slab in our DFT code, 2 runs (35 to 131 atoms): 101 to 2,006 s each on 16 vCPUs (AMD EPYC, Intel Xeon).", "r²SCAN+rVV10 relaxation of a slab in our DFT code (96 atoms): 101 s on 16 vCPUs (AMD EPYC).", "r²SCAN+rVV10 single point of a slab in our DFT code (96 atoms): 117 s on 16 vCPUs (AMD EPYC)."]}